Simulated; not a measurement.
{"material": "amorphous Ta₀.₈Ge₀.₂O₂.₄ on 4H-SiC", "family": "amorphous insulators on GaN and silicon carbide", "design": {"channel": "4H-SiC", "host": "Ta", "guest": "Ge", "share": 0.2, "nitrogen": 0}, "what": "one periodic stack of amorphous Ta₀.₈Ge₀.₂O₂.₄ and 4H-SiC(0001), with two interfaces", "formula": "Ta24C120Ge6H24O84Si120", "method": "Quenched from the melt with the learned potential PET-MAD, and partly relaxed in r²SCAN with the channel's inner planes held. The barriers use this stack's line-up, HSE06 edges for the channel, and dielectric-dependent PBE0 edges for the vibrating glass. The channel is two mirrored halves, whose backs are capped with hydrogen and face each other across a gap.", "check_against_measurements": {"summary": "Barriers for holes were compared with 18 photoemission values from three groups, mostly of simple oxides on GaN. A change of insulator within one group's values was 0.63 eV off, against 1.03 eV for predicting no change, but among the metal oxides alone it was hardly better than predicting no change. Barriers for electrons failed the same check (1.6 eV off, no better than no change), and oxynitrides, the interface's own dipole and the other properties are unchecked.", "properties": {"barrier for holes": {"bar": "missed, with an error in a change of 0.63 eV, where 0.5 was allowed and predicting no change gives 1.03", "least_change_taken_as_resolved": "0.65 eV"}}, "failed": {"barrier for electrons": "an error in a change of 1.63 eV, against a bar of 0.50 and 1.60 for predicting no change"}}, "known_limit": "Against 12 measured cases on GaN and SiC, ten of this method's conduction edges were within about 0.8 eV, as often high as low. MgO's was about 3 eV too low, and that of an oxide of Al and Ti 1.5 eV too high. So a change in the barrier for electrons between insulators was no better than predicting none.", "caveats": ["By our own rule, a cell is partly crystallised if its cations' strongest Bragg peak is over half a perfect crystal's. Glassy ones have 0.15 to 0.4 of it, and some lie between.", "The hybrid's gaps of these glasses can miss those of real films by about 2 eV either way. Silica's is 9.9 eV against a measured 8.9 (Afanas'ev and Stesmans, 2000), and MgO's barriers on GaN are 2.3 eV for holes and 0.1 for electrons, against a measured 1.2 and 2.8 (Supardan and colleagues, 2019)."], "quench_ps": 13.8, "partly_crystallised": false, "strongest_bragg_peak_of_the_cations": 0.237, "barriers_ev": {"electrons": 0.383, "holes": 2.27}, "r2scan_gap_at_one_k_point_ev": 2.706, "largest_force_left_ev_angstrom": 0.03, "structure_from_learned_potential": {"lattice_angstrom": [[9.228, 5.328, 0.0], [-9.228, 5.328, 0.0], [0.0, 0.0, 47.296]], "sites_fractional": [["Si", 1.0, 0.5034, 0.5802], ["Si", 0.1684, 0.8344, 0.5775], ["Si", 0.9974, 0.9998, 0.5789], ["Si", 0.168, 0.3356, 0.5782], ["Si", 0.332, 0.6686, 0.5794], ["Si", 0.3293, 0.1669, 0.5781], ["Si", 0.498, 0.5057, 0.5814], ["Si", 0.6636, 0.8345, 0.5803], ["Si", 0.4989, 0.9994, 0.5786], ["Si", 0.6593, 0.3288, 0.5817], ["Si", 0.8339, 0.6673, 0.5808], ["Si", 0.8358, 0.1667, 0.5809], ["C", 0.166, 0.6667, 0.5655], ["C", 0.3335, 0.0017, 0.5651], ["C", 0.164, 0.1668, 0.5654], ["C", 0.333, 0.5022, 0.5661], ["C", 0.4988, 0.8339, 0.5658], ["C", 0.4983, 0.3368, 0.5672], ["C", 0.6675, 0.6685, 0.5675], ["C", 0.8307, 0.9995, 0.5664], ["C", 0.6682, 0.1678, 0.5673], ["C", 0.8284, 0.4973, 0.5679], ["C", 0.999, 0.8333, 0.5663], ["C", 0.9997, 0.3354, 0.5669], ["Si", 0.1667, 0.6663, 0.526], ["Si", 0.3334, 0.0002, 0.5257], ["Si", 0.1662, 0.1666, 0.5258], ["Si", 0.3335, 0.5004, 0.5263], ["Si", 0.4999, 0.8335, 0.5262], ["Si", 0.5002, 0.3347, 0.5268], ["Si", 0.667, 0.6669, 0.527], ["Si", 0.8323, 0.9997, 0.5265], ["Si", 0.6675, 0.1673, 0.5268], ["Si", 0.8317, 0.499, 0.5271], ["Si", 0.9993, 0.8331, 0.5262], ["Si", 0.9996, 0.3338, 0.5266], ["C", 0.1667, 0.5, 0.513], ["C", 0.3333, 0.8333, 0.513], ["C", 0.1667, 1.0, 0.513], ["C", 0.3333, 0.3333, 0.513], ["C", 0.5, 0.6667, 0.513], ["C", 0.5, 0.1667, 0.513], ["C", 0.6667, 0.5, 0.513], ["C", 0.8333, 0.8333, 0.513], ["C", 0.6667, 1.0, 0.513], ["C", 0.8333, 0.3333, 0.513], ["C", 0.0, 0.6667, 0.513], ["C", 0.0, 0.1667, 0.513], ["Si", 0.1667, 0.5, 0.473], ["Si", 0.3333, 0.8333, 0.473], ["Si", 0.1667, 1.0, 0.473], ["Si", 0.3333, 0.3333, 0.473], ["Si", 0.5, 0.6667, 0.473], ["Si", 0.5, 0.1667, 0.473], ["Si", 0.6667, 0.5, 0.473], ["Si", 0.8333, 0.8333, 0.473], ["Si", 0.6667, 1.0, 0.473], ["Si", 0.8333, 0.3333, 0.473], ["Si", 0.0, 0.6667, 0.473], ["Si", 0.0, 0.1667, 0.473], ["C", 0.1667, 0.6667, 0.4596], ["C", 0.3333, 0.0, 0.4596], ["C", 0.1667, 0.1667, 0.4596], ["C", 0.3333, 0.5, 0.4596], ["C", 0.5, 0.8333, 0.4596], ["C", 0.5, 0.3333, 0.4596], ["C", 0.6667, 0.6667, 0.4596], ["C", 0.8333, 0.0, 0.4596], ["C", 0.6667, 0.1667, 0.4596], ["C", 0.8333, 0.5, 0.4596], ["C", 0.0, 0.8333, 0.4596], ["C", 0.0, 0.3333, 0.4596], ["Si", 0.1667, 0.6667, 0.4197], ["Si", 0.3333, 0.0, 0.4197], ["Si", 0.1667, 0.1667, 0.4197], ["Si", 0.3333, 0.5, 0.4197], ["Si", 0.5, 0.8333, 0.4197], ["Si", 0.5, 0.3333, 0.4197], ["Si", 0.6667, 0.6667, 0.4197], ["Si", 0.8333, 0.0, 0.4197], ["Si", 0.6667, 0.1667, 0.4197], ["Si", 0.8333, 0.5, 0.4197], ["Si", 0.0, 0.8333, 0.4197], ["Si", 0.0, 0.3333, 0.4197], ["C", 1.0, 0.5, 0.4065], ["C", 0.1667, 0.8333, 0.4065], ["C", 0.0, 0.0, 0.4065], ["C", 0.1667, 0.3333, 0.4065], ["C", 0.3333, 0.6667, 0.4065], ["C", 0.3333, 0.1667, 0.4065], ["C", 0.5, 0.5, 0.4065], ["C", 0.6667, 0.8333, 0.4065], ["C", 0.5, 1.0, 0.4065], ["C", 0.6667, 0.3333, 0.4065], ["C", 0.8333, 0.6667, 0.4065], ["C", 0.8333, 0.1667, 0.4065], ["Si", 1.0, 0.5, 0.3665], ["Si", 0.1667, 0.8333, 0.3665], ["Si", 0.0, 0.0, 0.3665], ["Si", 0.1667, 0.3333, 0.3665], ["Si", 0.3333, 0.6667, 0.3665], ["Si", 0.3333, 0.1667, 0.3665], ["Si", 0.5, 0.5, 0.3665], ["Si", 0.6667, 0.8333, 0.3665], ["Si", 0.5, 1.0, 0.3665], ["Si", 0.6667, 0.3333, 0.3665], ["Si", 0.8333, 0.6667, 0.3665], ["Si", 0.8333, 0.1667, 0.3665], ["C", 0.1667, 0.6667, 0.3531], ["C", 0.3333, 0.0, 0.3531], ["C", 0.1667, 0.1667, 0.3531], ["C", 0.3333, 0.5, 0.3531], ["C", 0.5, 0.8333, 0.3531], ["C", 0.5, 0.3333, 0.3531], ["C", 0.6667, 0.6667, 0.3531], ["C", 0.8333, 0.0, 0.3531], ["C", 0.6667, 0.1667, 0.3531], ["C", 0.8333, 0.5, 0.3531], ["C", 0.0, 0.8333, 0.3531], ["C", 0.0, 0.3333, 0.3531], ["H", 0.1667, 0.6667, 0.3305], ["H", 0.3333, 0.0, 0.3305], ["H", 0.1667, 0.1667, 0.3305], ["H", 0.3333, 0.5, 0.3305], ["H", 0.5, 0.8333, 0.3305], ["H", 0.5, 0.3333, 0.3305], ["H", 0.6667, 0.6667, 0.3305], ["H", 0.8333, 0.0, 0.3305], ["H", 0.6667, 0.1667, 0.3305], ["H", 0.8333, 0.5, 0.3305], ["H", 0.0, 0.8333, 0.3305], ["H", 0.0, 0.3333, 0.3305], ["Si", 0.0038, 0.5076, 0.0001], ["Si", 0.1694, 0.8383, 0.0002], ["Si", 0.0005, 0.0063, 0.9988], ["Si", 0.1697, 0.3327, 0.9986], ["Si", 0.3317, 0.6714, 0.9984], ["Si", 0.3346, 0.1682, 0.0028], ["Si", 0.5049, 0.5021, 0.9988], ["Si", 0.6652, 0.8374, 0.9987], ["Si", 0.4974, 0.0042, 0.0003], ["Si", 0.6676, 0.3347, 0.0022], ["Si", 0.8329, 0.6688, 0.9998], ["Si", 0.8313, 0.174, 0.9998], ["C", 0.1682, 0.6716, 0.0139], ["C", 0.3324, 0.0008, 0.0148], ["C", 0.166, 0.1682, 0.0139], ["C", 0.3357, 0.503, 0.011], ["C", 0.4993, 0.8361, 0.0124], ["C", 0.5014, 0.3371, 0.0141], ["C", 0.6672, 0.6709, 0.0127], ["C", 0.8327, 0.0044, 0.012], ["C", 0.665, 0.1673, 0.0145], ["C", 0.8354, 0.5037, 0.0137], ["C", 0.0002, 0.8375, 0.0119], ["C", 0.0035, 0.3379, 0.0121], ["Si", 0.1671, 0.6676, 0.0533], ["Si", 0.3331, 0.9995, 0.0539], ["Si", 0.1659, 0.1668, 0.0534], ["Si", 0.3338, 0.5006, 0.0522], ["Si", 0.4998, 0.8336, 0.0527], ["Si", 0.5003, 0.3344, 0.0536], ["Si", 0.6665, 0.6674, 0.0528], ["Si", 0.833, 0.0006, 0.0526], ["Si", 0.6663, 0.1663, 0.0537], ["Si", 0.8341, 0.5009, 0.0534], ["Si", 0.0001, 0.8342, 0.0527], ["Si", 0.0009, 0.3342, 0.0526], ["C", 0.1667, 0.5, 0.0664], ["C", 0.3333, 0.8333, 0.0664], ["C", 0.1667, 1.0, 0.0664], ["C", 0.3333, 0.3333, 0.0664], ["C", 0.5, 0.6667, 0.0664], ["C", 0.5, 0.1667, 0.0664], ["C", 0.6667, 0.5, 0.0664], ["C", 0.8333, 0.8333, 0.0664], ["C", 0.6667, 1.0, 0.0664], ["C", 0.8333, 0.3333, 0.0664], ["C", 0.0, 0.6667, 0.0664], ["C", 0.0, 0.1667, 0.0664], ["Si", 0.1667, 0.5, 0.1065], ["Si", 0.3333, 0.8333, 0.1065], ["Si", 0.1667, 1.0, 0.1065], ["Si", 0.3333, 0.3333, 0.1065], ["Si", 0.5, 0.6667, 0.1065], ["Si", 0.5, 0.1667, 0.1065], ["Si", 0.6667, 0.5, 0.1065], ["Si", 0.8333, 0.8333, 0.1065], ["Si", 0.6667, 1.0, 0.1065], ["Si", 0.8333, 0.3333, 0.1065], ["Si", 0.0, 0.6667, 0.1065], ["Si", 0.0, 0.1667, 0.1065], ["C", 0.1667, 0.6667, 0.1198], ["C", 0.3333, 0.0, 0.1198], ["C", 0.1667, 0.1667, 0.1198], ["C", 0.3333, 0.5, 0.1198], ["C", 0.5, 0.8333, 0.1198], ["C", 0.5, 0.3333, 0.1198], ["C", 0.6667, 0.6667, 0.1198], ["C", 0.8333, 0.0, 0.1198], ["C", 0.6667, 0.1667, 0.1198], ["C", 0.8333, 0.5, 0.1198], ["C", 0.0, 0.8333, 0.1198], ["C", 0.0, 0.3333, 0.1198], ["Si", 0.1667, 0.6667, 0.1597], ["Si", 0.3333, 0.0, 0.1597], ["Si", 0.1667, 0.1667, 0.1597], ["Si", 0.3333, 0.5, 0.1597], ["Si", 0.5, 0.8333, 0.1597], ["Si", 0.5, 0.3333, 0.1597], ["Si", 0.6667, 0.6667, 0.1597], ["Si", 0.8333, 0.0, 0.1597], ["Si", 0.6667, 0.1667, 0.1597], ["Si", 0.8333, 0.5, 0.1597], ["Si", 0.0, 0.8333, 0.1597], ["Si", 0.0, 0.3333, 0.1597], ["C", 1.0, 0.5, 0.1729], ["C", 0.1667, 0.8333, 0.1729], ["C", 0.0, 0.0, 0.1729], ["C", 0.1667, 0.3333, 0.1729], ["C", 0.3333, 0.6667, 0.1729], ["C", 0.3333, 0.1667, 0.1729], ["C", 0.5, 0.5, 0.1729], ["C", 0.6667, 0.8333, 0.1729], ["C", 0.5, 1.0, 0.1729], ["C", 0.6667, 0.3333, 0.1729], ["C", 0.8333, 0.6667, 0.1729], ["C", 0.8333, 0.1667, 0.1729], ["Si", 1.0, 0.5, 0.2129], ["Si", 0.1667, 0.8333, 0.2129], ["Si", 0.0, 0.0, 0.2129], ["Si", 0.1667, 0.3333, 0.2129], ["Si", 0.3333, 0.6667, 0.2129], ["Si", 0.3333, 0.1667, 0.2129], ["Si", 0.5, 0.5, 0.2129], ["Si", 0.6667, 0.8333, 0.2129], ["Si", 0.5, 1.0, 0.2129], ["Si", 0.6667, 0.3333, 0.2129], ["Si", 0.8333, 0.6667, 0.2129], ["Si", 0.8333, 0.1667, 0.2129], ["C", 0.1667, 0.6667, 0.2263], ["C", 0.3333, 0.0, 0.2263], ["C", 0.1667, 0.1667, 0.2263], ["C", 0.3333, 0.5, 0.2263], ["C", 0.5, 0.8333, 0.2263], ["C", 0.5, 0.3333, 0.2263], ["C", 0.6667, 0.6667, 0.2263], ["C", 0.8333, 0.0, 0.2263], ["C", 0.6667, 0.1667, 0.2263], ["C", 0.8333, 0.5, 0.2263], ["C", 0.0, 0.8333, 0.2263], ["C", 0.0, 0.3333, 0.2263], ["H", 0.1667, 0.6667, 0.2489], ["H", 0.3333, 0.0, 0.2489], ["H", 0.1667, 0.1667, 0.2489], ["H", 0.3333, 0.5, 0.2489], ["H", 0.5, 0.8333, 0.2489], ["H", 0.5, 0.3333, 0.2489], ["H", 0.6667, 0.6667, 0.2489], ["H", 0.8333, 0.0, 0.2489], ["H", 0.6667, 0.1667, 0.2489], ["H", 0.8333, 0.5, 0.2489], ["H", 0.0, 0.8333, 0.2489], ["H", 0.0, 0.3333, 0.2489], ["O", 0.0196, 0.5351, 0.9657], ["Ta", 0.1396, 0.4846, 0.6795], ["Ta", 0.3915, 0.8653, 0.875], ["O", 0.1768, 0.3168, 0.964], ["O", 0.3866, 0.0655, 0.822], ["O", 0.3943, 0.0728, 0.6619], ["Ta", 0.7151, 0.2399, 0.9374], ["O", 0.8726, 0.3851, 0.719], ["O", 0.1681, 0.3238, 0.6134], ["O", 0.5713, 0.9214, 0.7839], ["O", 0.1949, 0.5434, 0.9155], ["O", 0.8747, 0.3418, 0.9126], ["O", 0.9969, 0.4648, 0.8685], ["Ge", 0.4664, 0.1401, 0.6285], ["O", 0.0127, 0.2957, 0.6663], ["O", 0.553, 0.4576, 0.7623], ["O", 0.6281, 0.3016, 0.6167], ["O", 0.7747, 0.9076, 0.8922], ["Ta", 0.1582, 0.674, 0.9392], ["O", 0.1827, 0.8453, 0.9648], ["O", 0.4733, 0.786, 0.9038], ["Ta", 0.6942, 0.3506, 0.7055], ["O", 0.6444, 0.3364, 0.8096], ["Ge", 0.6799, 0.5624, 0.9426], ["O", 0.2124, 0.0924, 0.9227], ["O", 0.0711, 0.8448, 0.6628], ["O", 0.2701, 0.3446, 0.7516], ["O", 0.5149, 0.5909, 0.8695], ["O", 0.6758, 0.1253, 0.8319], ["Ta", 0.4001, 0.4468, 0.8413], ["O", 0.6463, 0.7154, 0.723], ["O", 0.4033, 0.6426, 0.7625], ["Ta", 0.5832, 0.7956, 0.7524], ["O", 0.0684, 0.9436, 0.8274], ["O", 0.046, 0.2172, 0.9135], ["O", 0.8594, 0.0384, 0.8072], ["O", 0.9983, 0.0132, 0.6133], ["O", 0.4845, 0.0586, 0.8734], ["O", 0.6224, 0.6703, 0.6655], ["Ge", 0.6585, 0.609, 0.6963], ["O", 0.8566, 0.6737, 0.6159], ["O", 0.0836, 0.9442, 0.7168], ["Ge", 0.2149, 0.9128, 0.8224], ["O", 0.3063, 0.201, 0.705], ["O", 0.5416, 0.4238, 0.7059], ["O", 0.8479, 0.6819, 0.8066], ["O", 0.6935, 0.3511, 0.8678], ["O", 0.5647, 0.5348, 0.8176], ["O", 0.674, 0.3353, 0.9681], ["Ta", 0.0216, 0.695, 0.6365], ["O", 0.1676, 0.8252, 0.6124], ["O", 0.6427, 0.8257, 0.6148], ["Ta", 0.4065, 0.2893, 0.7384], ["Ta", 0.0065, 0.5212, 0.7466], ["O", 0.5778, 0.2517, 0.7356], ["O", 0.8612, 0.1658, 0.6154], ["O", 0.6674, 0.6806, 0.9181], ["O", 0.3226, 0.5499, 0.6651], ["O", 0.4851, 0.0169, 0.9661], ["O", 0.7381, 0.8231, 0.8369], ["O", 0.2254, 0.3983, 0.867], ["O", 0.0003, 0.0198, 0.964], ["O", 0.5232, 0.4988, 0.964], ["Ta", 0.5549, 0.2118, 0.8413], ["O", 0.1484, 0.5052, 0.7181], ["O", 0.5687, 0.926, 0.724], ["O", 0.0143, 0.9341, 0.77], ["Ta", 0.6612, 0.9569, 0.8186], ["Ta", 0.0279, 0.1787, 0.6359], ["O", 0.5186, 0.1736, 0.9227], ["O", 0.5016, 0.842, 0.8463], ["Ge", 0.1186, 0.1636, 0.9413], ["Ta", 0.1975, 0.0198, 0.6844], ["O", 0.289, 0.8626, 0.9155], ["O", 0.8459, 0.5035, 0.767], ["Ta", 0.6911, 0.5071, 0.7907], ["O", 0.0984, 0.7167, 0.7394], ["O", 0.4898, 0.8494, 0.6652], ["Ta", 0.4922, 0.6844, 0.6395], ["O", 0.8328, 0.6526, 0.8721], ["O", 0.6454, 0.1834, 0.6838], ["O", 0.3425, 0.6737, 0.6137], ["O", 0.7166, 0.4508, 0.9209], ["O", 0.0078, 0.5276, 0.6142], ["O", 0.0652, 0.5971, 0.6667], ["O", 0.6821, 0.054, 0.9232], ["Ta", 0.0889, 0.3869, 0.8924], ["O", 0.2825, 0.4338, 0.8096], ["O", 0.1143, 0.1136, 0.6632], ["Ta", 0.8565, 0.4959, 0.888], ["Ta", 0.4982, 0.979, 0.6918], ["O", 0.7924, 0.5586, 0.6915], ["Ta", 0.9007, 0.8808, 0.8033], ["Ta", 0.6453, 0.8661, 0.9238], ["O", 0.8277, 0.6658, 0.9652], ["Ta", 0.7108, 0.7298, 0.8723], ["O", 0.3323, 0.1585, 0.9688], ["O", 0.4932, 0.532, 0.6155], ["O", 0.3269, 0.1583, 0.6127], ["O", 0.4209, 0.2912, 0.8496], ["O", 0.7212, 0.7951, 0.7767], ["O", 0.3169, 0.1039, 0.7569], ["Ge", 0.2659, 0.4698, 0.7744], ["O", 0.1017, 0.4707, 0.774], ["O", 0.314, 0.6797, 0.9644], ["O", 0.1936, 0.8419, 0.7884], ["O", 0.3191, 0.9375, 0.7066], ["Ta", 0.3465, 0.0398, 0.9391], ["O", 0.2241, 0.8129, 0.8522], ["O", 0.8196, 0.1952, 0.9659], ["Ta", 0.1589, 0.9131, 0.7523], ["O", 0.658, 0.8386, 0.9639], ["O", 0.491, 0.0037, 0.6132], ["O", 0.0072, 0.6402, 0.9141]]}, "structure_after_r2scan": {"lattice_angstrom": [[9.228, 5.328, 0.0], [-9.228, 5.328, 0.0], [0.0, 0.0, 47.296]], "sites_fractional": [["Si", 0.9984, 0.5004, 0.5801], ["Si", 0.1659, 0.8306, 0.578], ["Si", 0.9968, 0.997, 0.5786], ["Si", 0.1665, 0.3322, 0.5781], ["Si", 0.3312, 0.6661, 0.5793], ["Si", 0.3289, 0.164, 0.5785], ["Si", 0.4974, 0.5025, 0.5807], ["Si", 0.6628, 0.8321, 0.5799], ["Si", 0.4976, 0.9964, 0.5786], ["Si", 0.6587, 0.3262, 0.5816], ["Si", 0.833, 0.6648, 0.5807], ["Si", 0.8344, 0.164, 0.5804], ["C", 0.165, 0.6643, 0.5657], ["C", 0.3316, 0.9985, 0.5655], ["C", 0.1641, 0.1644, 0.5656], ["C", 0.3316, 0.4992, 0.5662], ["C", 0.4979, 0.8318, 0.5658], ["C", 0.4974, 0.3339, 0.5673], ["C", 0.667, 0.6663, 0.5674], ["C", 0.8299, 0.9972, 0.5663], ["C", 0.667, 0.1652, 0.5673], ["C", 0.8274, 0.4948, 0.5678], ["C", 0.9982, 0.831, 0.5662], ["C", 0.9989, 0.3332, 0.5669], ["Si", 0.1665, 0.666, 0.5261], ["Si", 0.3328, 0.9994, 0.5259], ["Si", 0.1664, 0.1662, 0.5259], ["Si", 0.3331, 0.4998, 0.5263], ["Si", 0.4997, 0.8332, 0.5261], ["Si", 0.5, 0.3342, 0.5268], ["Si", 0.667, 0.6665, 0.5268], ["Si", 0.8321, 0.9992, 0.5264], ["Si", 0.6674, 0.1668, 0.5267], ["Si", 0.8314, 0.4985, 0.527], ["Si", 0.9993, 0.8327, 0.5262], ["Si", 0.9996, 0.3335, 0.5265], ["C", 0.1667, 0.5, 0.513], ["C", 0.3333, 0.8333, 0.513], ["C", 0.1667, 1.0, 0.513], ["C", 0.3333, 0.3333, 0.513], ["C", 0.5, 0.6667, 0.513], ["C", 0.5, 0.1667, 0.513], ["C", 0.6667, 0.5, 0.513], ["C", 0.8333, 0.8333, 0.513], ["C", 0.6667, 1.0, 0.513], ["C", 0.8333, 0.3333, 0.513], ["C", 0.0, 0.6667, 0.513], ["C", 0.0, 0.1667, 0.513], ["Si", 0.1667, 0.5, 0.473], ["Si", 0.3333, 0.8333, 0.473], ["Si", 0.1667, 1.0, 0.473], ["Si", 0.3333, 0.3333, 0.473], ["Si", 0.5, 0.6667, 0.473], ["Si", 0.5, 0.1667, 0.473], ["Si", 0.6667, 0.5, 0.473], ["Si", 0.8333, 0.8333, 0.473], ["Si", 0.6667, 1.0, 0.473], ["Si", 0.8333, 0.3333, 0.473], ["Si", 0.0, 0.6667, 0.473], ["Si", 0.0, 0.1667, 0.473], ["C", 0.1667, 0.6667, 0.4596], ["C", 0.3333, 0.0, 0.4596], ["C", 0.1667, 0.1667, 0.4596], ["C", 0.3333, 0.5, 0.4596], ["C", 0.5, 0.8333, 0.4596], ["C", 0.5, 0.3333, 0.4596], ["C", 0.6667, 0.6667, 0.4596], ["C", 0.8333, 0.0, 0.4596], ["C", 0.6667, 0.1667, 0.4596], ["C", 0.8333, 0.5, 0.4596], ["C", 0.0, 0.8333, 0.4596], ["C", 0.0, 0.3333, 0.4596], ["Si", 0.1667, 0.6667, 0.4197], ["Si", 0.3333, 0.0, 0.4197], ["Si", 0.1667, 0.1667, 0.4197], ["Si", 0.3333, 0.5, 0.4197], ["Si", 0.5, 0.8333, 0.4197], ["Si", 0.5, 0.3333, 0.4197], ["Si", 0.6667, 0.6667, 0.4197], ["Si", 0.8333, 0.0, 0.4197], ["Si", 0.6667, 0.1667, 0.4197], ["Si", 0.8333, 0.5, 0.4197], ["Si", 0.0, 0.8333, 0.4197], ["Si", 0.0, 0.3333, 0.4197], ["C", 1.0, 0.5, 0.4065], ["C", 0.1667, 0.8333, 0.4065], ["C", 0.0, 0.0, 0.4065], ["C", 0.1667, 0.3333, 0.4065], ["C", 0.3333, 0.6667, 0.4065], ["C", 0.3333, 0.1667, 0.4065], ["C", 0.5, 0.5, 0.4065], ["C", 0.6667, 0.8333, 0.4065], ["C", 0.5, 1.0, 0.4065], ["C", 0.6667, 0.3333, 0.4065], ["C", 0.8333, 0.6667, 0.4065], ["C", 0.8333, 0.1667, 0.4065], ["Si", 1.0, 0.5, 0.3665], ["Si", 0.1667, 0.8333, 0.3665], ["Si", 0.0, 0.0, 0.3665], ["Si", 0.1667, 0.3333, 0.3665], ["Si", 0.3333, 0.6667, 0.3665], ["Si", 0.3333, 0.1667, 0.3665], ["Si", 0.5, 0.5, 0.3665], ["Si", 0.6667, 0.8333, 0.3665], ["Si", 0.5, 1.0, 0.3665], ["Si", 0.6667, 0.3333, 0.3665], ["Si", 0.8333, 0.6667, 0.3665], ["Si", 0.8333, 0.1667, 0.3665], ["C", 0.1667, 0.6667, 0.3531], ["C", 0.3333, 0.0, 0.3531], ["C", 0.1667, 0.1667, 0.3531], ["C", 0.3333, 0.5, 0.3531], ["C", 0.5, 0.8333, 0.3531], ["C", 0.5, 0.3333, 0.3531], ["C", 0.6667, 0.6667, 0.3531], ["C", 0.8333, 0.0, 0.3531], ["C", 0.6667, 0.1667, 0.3531], ["C", 0.8333, 0.5, 0.3531], ["C", 0.0, 0.8333, 0.3531], ["C", 0.0, 0.3333, 0.3531], ["H", 0.1667, 0.6667, 0.3305], ["H", 0.3333, 0.0, 0.3305], ["H", 0.1667, 0.1667, 0.3305], ["H", 0.3333, 0.5, 0.3305], ["H", 0.5, 0.8333, 0.3305], ["H", 0.5, 0.3333, 0.3305], ["H", 0.6667, 0.6667, 0.3305], ["H", 0.8333, 0.0, 0.3305], ["H", 0.6667, 0.1667, 0.3305], ["H", 0.8333, 0.5, 0.3305], ["H", 0.0, 0.8333, 0.3305], ["H", 0.0, 0.3333, 0.3305], ["Si", 0.0049, 0.5051, 0.0], ["Si", 0.1707, 0.8357, 0.0], ["Si", 0.0012, 0.0037, 0.999], ["Si", 0.1708, 0.3303, 0.9986], ["Si", 0.3337, 0.6687, 0.9987], ["Si", 0.3345, 0.1656, 0.0022], ["Si", 0.5059, 0.4997, 0.9986], ["Si", 0.6668, 0.8349, 0.9989], ["Si", 0.4994, 0.0033, 0.0004], ["Si", 0.6686, 0.3327, 0.002], ["Si", 0.8341, 0.6665, 0.9997], ["Si", 0.8321, 0.1707, 1.0], ["C", 0.1694, 0.6695, 0.0137], ["C", 0.3334, 0.9992, 0.0145], ["C", 0.1671, 0.1662, 0.0138], ["C", 0.3369, 0.5009, 0.0109], ["C", 0.5008, 0.8348, 0.0121], ["C", 0.5017, 0.3343, 0.0137], ["C", 0.6683, 0.6686, 0.0126], ["C", 0.8336, 0.002, 0.0121], ["C", 0.6665, 0.1662, 0.0145], ["C", 0.8363, 0.5017, 0.0134], ["C", 0.0015, 0.8352, 0.0116], ["C", 0.0043, 0.3357, 0.0119], ["Si", 0.1673, 0.6673, 0.0532], ["Si", 0.3331, 0.9992, 0.0537], ["Si", 0.1661, 0.1664, 0.0533], ["Si", 0.334, 0.5001, 0.0522], ["Si", 0.5, 0.8335, 0.0527], ["Si", 0.5002, 0.3338, 0.0534], ["Si", 0.6666, 0.6669, 0.0528], ["Si", 0.8331, 0.0002, 0.0526], ["Si", 0.6663, 0.1661, 0.0537], ["Si", 0.8342, 0.5005, 0.0533], ["Si", 0.0003, 0.8337, 0.0526], ["Si", 0.001, 0.3338, 0.0526], ["C", 0.1667, 0.5, 0.0664], ["C", 0.3333, 0.8333, 0.0664], ["C", 0.1667, 1.0, 0.0664], ["C", 0.3333, 0.3333, 0.0664], ["C", 0.5, 0.6667, 0.0664], ["C", 0.5, 0.1667, 0.0664], ["C", 0.6667, 0.5, 0.0664], ["C", 0.8333, 0.8333, 0.0664], ["C", 0.6667, 1.0, 0.0664], ["C", 0.8333, 0.3333, 0.0664], ["C", 0.0, 0.6667, 0.0664], ["C", 0.0, 0.1667, 0.0664], ["Si", 0.1667, 0.5, 0.1065], ["Si", 0.3333, 0.8333, 0.1065], ["Si", 0.1667, 1.0, 0.1065], ["Si", 0.3333, 0.3333, 0.1065], ["Si", 0.5, 0.6667, 0.1065], ["Si", 0.5, 0.1667, 0.1065], ["Si", 0.6667, 0.5, 0.1065], ["Si", 0.8333, 0.8333, 0.1065], ["Si", 0.6667, 1.0, 0.1065], ["Si", 0.8333, 0.3333, 0.1065], ["Si", 0.0, 0.6667, 0.1065], ["Si", 0.0, 0.1667, 0.1065], ["C", 0.1667, 0.6667, 0.1198], ["C", 0.3333, 0.0, 0.1198], ["C", 0.1667, 0.1667, 0.1198], ["C", 0.3333, 0.5, 0.1198], ["C", 0.5, 0.8333, 0.1198], ["C", 0.5, 0.3333, 0.1198], ["C", 0.6667, 0.6667, 0.1198], ["C", 0.8333, 0.0, 0.1198], ["C", 0.6667, 0.1667, 0.1198], ["C", 0.8333, 0.5, 0.1198], ["C", 0.0, 0.8333, 0.1198], ["C", 0.0, 0.3333, 0.1198], ["Si", 0.1667, 0.6667, 0.1597], ["Si", 0.3333, 0.0, 0.1597], ["Si", 0.1667, 0.1667, 0.1597], ["Si", 0.3333, 0.5, 0.1597], ["Si", 0.5, 0.8333, 0.1597], ["Si", 0.5, 0.3333, 0.1597], ["Si", 0.6667, 0.6667, 0.1597], ["Si", 0.8333, 0.0, 0.1597], ["Si", 0.6667, 0.1667, 0.1597], ["Si", 0.8333, 0.5, 0.1597], ["Si", 0.0, 0.8333, 0.1597], ["Si", 0.0, 0.3333, 0.1597], ["C", 1.0, 0.5, 0.1729], ["C", 0.1667, 0.8333, 0.1729], ["C", 0.0, 0.0, 0.1729], ["C", 0.1667, 0.3333, 0.1729], ["C", 0.3333, 0.6667, 0.1729], ["C", 0.3333, 0.1667, 0.1729], ["C", 0.5, 0.5, 0.1729], ["C", 0.6667, 0.8333, 0.1729], ["C", 0.5, 1.0, 0.1729], ["C", 0.6667, 0.3333, 0.1729], ["C", 0.8333, 0.6667, 0.1729], ["C", 0.8333, 0.1667, 0.1729], ["Si", 1.0, 0.5, 0.2129], ["Si", 0.1667, 0.8333, 0.2129], ["Si", 0.0, 0.0, 0.2129], ["Si", 0.1667, 0.3333, 0.2129], ["Si", 0.3333, 0.6667, 0.2129], ["Si", 0.3333, 0.1667, 0.2129], ["Si", 0.5, 0.5, 0.2129], ["Si", 0.6667, 0.8333, 0.2129], ["Si", 0.5, 1.0, 0.2129], ["Si", 0.6667, 0.3333, 0.2129], ["Si", 0.8333, 0.6667, 0.2129], ["Si", 0.8333, 0.1667, 0.2129], ["C", 0.1667, 0.6667, 0.2263], ["C", 0.3333, 0.0, 0.2263], ["C", 0.1667, 0.1667, 0.2263], ["C", 0.3333, 0.5, 0.2263], ["C", 0.5, 0.8333, 0.2263], ["C", 0.5, 0.3333, 0.2263], ["C", 0.6667, 0.6667, 0.2263], ["C", 0.8333, 0.0, 0.2263], ["C", 0.6667, 0.1667, 0.2263], ["C", 0.8333, 0.5, 0.2263], ["C", 0.0, 0.8333, 0.2263], ["C", 0.0, 0.3333, 0.2263], ["H", 0.1667, 0.6667, 0.2489], ["H", 0.3333, 0.0, 0.2489], ["H", 0.1667, 0.1667, 0.2489], ["H", 0.3333, 0.5, 0.2489], ["H", 0.5, 0.8333, 0.2489], ["H", 0.5, 0.3333, 0.2489], ["H", 0.6667, 0.6667, 0.2489], ["H", 0.8333, 0.0, 0.2489], ["H", 0.6667, 0.1667, 0.2489], ["H", 0.8333, 0.5, 0.2489], ["H", 0.0, 0.8333, 0.2489], ["H", 0.0, 0.3333, 0.2489], ["O", 0.024, 0.5317, 0.9654], ["Ta", 0.1483, 0.4765, 0.6786], ["Ta", 0.4041, 0.8528, 0.8748], ["O", 0.1802, 0.3135, 0.9639], ["O", 0.4088, 0.0517, 0.8199], ["O", 0.3992, 0.0714, 0.6628], ["Ta", 0.7126, 0.2285, 0.9378], ["O", 0.8834, 0.3839, 0.7159], ["O", 0.1634, 0.3166, 0.6135], ["O", 0.5922, 0.8993, 0.7843], ["O", 0.2042, 0.5385, 0.915], ["O", 0.8752, 0.3314, 0.9138], ["O", 0.0034, 0.4495, 0.8694], ["Ge", 0.4683, 0.1365, 0.6289], ["O", 0.0138, 0.29, 0.666], ["O", 0.5794, 0.4416, 0.7593], ["O", 0.6285, 0.2978, 0.6168], ["O", 0.7848, 0.9013, 0.8922], ["Ta", 0.1655, 0.6673, 0.9394], ["O", 0.1877, 0.8401, 0.9643], ["O", 0.4823, 0.7719, 0.9039], ["Ta", 0.7076, 0.337, 0.6994], ["O", 0.6603, 0.3218, 0.8086], ["Ge", 0.6827, 0.5534, 0.9429], ["O", 0.2118, 0.0811, 0.9222], ["O", 0.0769, 0.8376, 0.6635], ["O", 0.2919, 0.3338, 0.7523], ["O", 0.5319, 0.5795, 0.8676], ["O", 0.6971, 0.1142, 0.8317], ["Ta", 0.4142, 0.4325, 0.8407], ["O", 0.6642, 0.7005, 0.7206], ["O", 0.4253, 0.6278, 0.761], ["Ta", 0.6045, 0.7812, 0.7509], ["O", 0.0912, 0.9245, 0.825], ["O", 0.054, 0.2105, 0.9137], ["O", 0.8798, 0.0217, 0.8059], ["O", 0.9981, 0.0086, 0.613], ["O", 0.4948, 0.0462, 0.8726], ["O", 0.6309, 0.6697, 0.6638], ["Ge", 0.6709, 0.5975, 0.6923], ["O", 0.8548, 0.6693, 0.6157], ["O", 0.0953, 0.9408, 0.7165], ["Ge", 0.2393, 0.8971, 0.8194], ["O", 0.3134, 0.1996, 0.7039], ["O", 0.5604, 0.4136, 0.703], ["O", 0.8631, 0.6665, 0.8055], ["O", 0.7049, 0.3392, 0.867], ["O", 0.5733, 0.5148, 0.8152], ["O", 0.6753, 0.3323, 0.9676], ["Ta", 0.0152, 0.684, 0.6372], ["O", 0.1588, 0.8163, 0.6128], ["O", 0.6429, 0.8231, 0.6145], ["Ta", 0.4241, 0.2785, 0.7366], ["Ta", 0.02, 0.5066, 0.7453], ["O", 0.5848, 0.2274, 0.7283], ["O", 0.8595, 0.1625, 0.6151], ["O", 0.676, 0.6727, 0.9176], ["O", 0.3303, 0.5371, 0.664], ["O", 0.4907, 0.0196, 0.966], ["O", 0.7588, 0.8113, 0.8365], ["O", 0.2425, 0.3912, 0.8673], ["O", 0.0014, 0.0154, 0.9641], ["O", 0.5254, 0.495, 0.9637], ["Ta", 0.5723, 0.1981, 0.8407], ["O", 0.1595, 0.489, 0.7173], ["O", 0.5837, 0.9145, 0.7238], ["O", 0.0412, 0.9178, 0.7688], ["Ta", 0.6832, 0.9443, 0.819], ["Ta", 0.0219, 0.1706, 0.6354], ["O", 0.5179, 0.1664, 0.9218], ["O", 0.5259, 0.8358, 0.8476], ["Ge", 0.1258, 0.158, 0.9422], ["Ta", 0.201, 0.0179, 0.6831], ["O", 0.2993, 0.8562, 0.9149], ["O", 0.8617, 0.483, 0.7669], ["Ta", 0.7072, 0.4922, 0.7898], ["O", 0.1036, 0.6994, 0.7371], ["O", 0.4885, 0.8404, 0.6664], ["Ta", 0.4932, 0.6775, 0.6385], ["O", 0.8439, 0.6423, 0.8722], ["O", 0.6631, 0.1658, 0.6793], ["O", 0.3427, 0.6703, 0.6137], ["O", 0.7188, 0.4435, 0.9203], ["O", 0.0027, 0.5204, 0.6143], ["O", 0.0846, 0.5976, 0.666], ["O", 0.6804, 0.0436, 0.9225], ["Ta", 0.104, 0.3796, 0.8922], ["O", 0.295, 0.4274, 0.8097], ["O", 0.11, 0.1042, 0.6633], ["Ta", 0.8637, 0.4838, 0.889], ["Ta", 0.5082, 0.9726, 0.693], ["O", 0.7987, 0.5429, 0.6821], ["Ta", 0.9241, 0.8672, 0.8012], ["Ta", 0.6542, 0.8592, 0.9239], ["O", 0.8305, 0.6609, 0.9649], ["Ta", 0.7253, 0.7223, 0.8729], ["O", 0.3274, 0.1519, 0.968], ["O", 0.493, 0.5267, 0.615], ["O", 0.3284, 0.1549, 0.6132], ["O", 0.4344, 0.2753, 0.8478], ["O", 0.747, 0.7808, 0.7736], ["O", 0.339, 0.0979, 0.7557], ["Ge", 0.284, 0.4597, 0.7741], ["O", 0.1215, 0.4621, 0.7727], ["O", 0.3195, 0.6748, 0.9643], ["O", 0.2249, 0.8321, 0.7848], ["O", 0.3285, 0.9321, 0.7091], ["Ta", 0.3471, 0.0314, 0.9386], ["O", 0.2462, 0.7959, 0.8492], ["O", 0.8186, 0.1864, 0.966], ["Ta", 0.1876, 0.9035, 0.7487], ["O", 0.6621, 0.834, 0.9639], ["O", 0.4895, 0.9992, 0.6133], ["O", 0.0159, 0.6322, 0.9134]]}, "definitions": "The barrier for holes is the channel's valence edge less the insulator's, and that for electrons is the insulator's conduction edge less the channel's. By our own rule, the glass's valence edge passes over one filled level for every 20 anions, which in oxides usually puts it 0.2 to 0.7 eV under the highest, and with nitrogen can put it further. Its conduction edge passes over up to as many empty levels that are spread over fewer than ten atoms.", "run_times": ["r²SCAN and HSE06 on the channel's crystal (8 atoms): 8 s on 16 vCPUs (Intel Xeon).", "melt, quench and vibrations of the glass with PET-MAD, 6 runs (102 atoms): 1,553 to 2,145 s each on 4 vCPUs (AMD EPYC).", "r²SCAN relaxation of the glass in the DFT code, 6 runs (102 atoms): 282 to 823 s each on 16 vCPUs (Intel Xeon).", "levels of the glass in the DFT code, once with HSE06 and twice with dielectric-dependent PBE0, 6 runs (102 atoms): 458 to 1,643 s each on 16 vCPUs (Intel Xeon).", "melt and quench of the insulator on the channel with PET-MAD, 10 runs (282 atoms): 891 to 1,731 s each on 16 vCPUs (AMD EPYC, Intel Xeon).", "r²SCAN relaxation of the stack in the DFT code, 10 runs (378 atoms): 292 to 641 s each on 16 vCPUs (Intel Xeon)."]}